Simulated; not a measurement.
{"material": "amorphous SiO₂/largely crystalline HfO₂ with an oxide layer of 75% Ca and 25% Sn", "family": "dipole layers between amorphous silica and largely crystalline hafnia", "design": {"dopant": "Sn", "codopant": "Ca", "share": 75}, "added_cations_1e14_per_cm2": {"Ca": 5.44, "Sn": 1.81}, "method": "Learned potentials made this structure. NEP89 quenched the two films, and PET-MAD relaxed them, and then, with every mass set to 25 u, melted the middle of the stack at 5000 K, held it at 3200 K for 4.5 ps, cooled it to 1400 K in 9 ps and then to 100 K, and relaxed it. r²SCAN at 500 eV (PAW, Γ point, dipole correction) then relaxed it for up to 12 steps, towards 0.12 eV/Å. Atoms tagged 0 stayed where the potentials put them, and those tagged 2 moved as one body. The undoped stacks' and crystalline oxides' values were calculated beforehand in the DFT code, with the same PAW files. A threshold shift is the vacuum step of a blank, which is the same stack with a layer of HfO₂, less this stack's.", "check_against_measurements": "This method missed its check: for six elements, differences between mean shifts were 0.32 V off, where 0.25 was allowed and predicting no change gives 0.44. That supports a large change's direction, and not its size. The other quantities are unchecked. No measured shift was compared for Ca. No measured shift was compared for Sn.", "limits": "There is no silicon channel, gate metal or fixed charge, and the layer was put at the interface by hand. The potentials have no explicit long-range electrostatics. PET-MAD's energies favour large dipoles more than r²SCAN's do, so it probably exaggerates differences between layers. The slab's free faces can set its gap. The melt's height is fixed by an assumed volume for each oxide, which the added thickness mostly repeats.", "note": "This is one small glass. Its step scatters from glass to glass by 0.6 to 1.2 V, depending on the layer, so only the mean of many is a prediction. A state's shares are as the DFT code divides it among the atoms, and another division would give other shares.", "zero_of_the_shifts": "The blank only adds HfO₂ to HfO₂, which should shift nothing, yet its vacuum step lies 0.26 ± 0.05 V from that of the stack with no layer, for an unknown cause. So the zero of these shifts is unsure by about that much, and those from the blank were mostly more negative than the measured ones.", "threshold_shift_of_all_cells_V": {"mean": -0.666, "standard_error": 0.08, "cells": 123, "mean_from_the_stack_with_no_layer": -0.394}, "left_out_of_the_mean_because": "the gap was under 0.2 eV", "r2SCAN": {"vacuum_step_hafnia_less_silica_eV": -1.273, "slab_gap_eV": 0.008, "highest_filled_state_shares": {"Si": 0.01, "O": 0.94, "Hf": 0.03, "Ca": 0.01, "Sn": 0.02}, "lowest_empty_state_shares": {"Si": 0.02, "O": 0.78, "Hf": 0.01, "Ca": 0.01, "Sn": 0.18}, "threshold_shift_V": -1.032, "largest_force_left_eV_per_angstrom": 0.073, "dopants": {"Ca": {"effective_coordination_number": 5.34, "oxygen_bond_angstrom": 2.351, "share_of_its_oxygens_on_Si": 0.63, "share_of_its_oxygens_on_Hf": 0.44}, "Sn": {"effective_coordination_number": 3.77, "oxygen_bond_angstrom": 2.045, "share_of_its_oxygens_on_Si": 0.5, "share_of_its_oxygens_on_Hf": 0.5}}, "Si_O_Si_bridges": 41, "oxygens_on_one_Si": 15, "O_O_bonds": 0}, "structure_from_the_learned_potentials": {"cell_angstrom": [10.5, 10.5, 29.0], "elements": "Si O Si Si Si O O Si O O Si O O O O O Si O Si O O O O Si O Si Si O O O O Si O O O Si Si Si O O O Si Si Si Si O Si O O O O O O Si O O Si O O O O O O O O O Si O O Si O O Hf Hf O O O O Hf O Hf O O O O O O O Hf O O O O Hf Hf O O O Hf Hf O O Hf Hf O O O Hf O O O O O O O Hf Hf O Hf O O O O O O O O Hf O Hf O Hf Hf O O Hf O Hf O Hf O Hf Hf O Ca O O Sn O Ca O Ca Ca Ca O O O Sn O Ca O O", "tags": "000101000001100001110101011000110100001110110110101011000011010011101011212221211122111211212222122122212211221122212211112211121211211221221111111111111111111111", "positions_angstrom": [[4.517, 4.554, 6.298], [3.075, 4.313, 6.991], [4.161, 9.939, 6.315], [6.209, 8.544, 15.207], [8.043, 7.101, 6.38], [6.674, 8.925, 13.637], [4.951, 3.144, 5.641], [3.866, 0.668, 8.796], [1.1, 3.578, 8.658], [8.564, 9.489, 8.746], [5.426, 1.963, 6.658], [10.247, 8.905, 10.668], [3.709, 0.908, 12.941], [9.339, 2.092, 8.386], [1.422, 2.11, 6.55], [8.844, 5.83, 5.784], [1.598, 0.598, 7.131], [6.751, 7.058, 15.489], [9.24, 1.185, 12.651], [8.651, 7.459, 12.967], [9.036, 8.365, 6.442], [3.873, 5.342, 11.606], [6.899, 2.22, 7.224], [10.309, 3.781, 12.102], [2.257, 0.732, 8.609], [5.468, 5.573, 11.319], [8.776, 9.556, 10.381], [7.51, 6.721, 7.878], [4.508, 1.939, 8.012], [8.569, 0.456, 6.489], [1.902, 10.37, 11.316], [3.508, 10.417, 11.661], [5.689, 4.797, 7.404], [2.46, 5.949, 13.765], [2.621, 10.382, 6.095], [6.006, 6.187, 8.177], [9.541, 4.578, 6.499], [8.461, 1.982, 7.005], [6.059, 6.806, 12.206], [5.722, 5.949, 9.736], [1.27, 8.293, 12.86], [9.264, 9.726, 7.279], [2.696, 4.844, 12.657], [1.996, 1.19, 16.576], [1.624, 3.633, 7.105], [4.225, 0.674, 10.35], [0.717, 9.425, 11.898], [5.227, 0.574, 5.843], [8.76, 0.566, 11.007], [0.638, 4.596, 6.24], [1.231, 4.597, 11.901], [5.017, 7.252, 7.456], [7.508, 8.749, 11.022], [7.236, 7.925, 12.419], [9.304, 4.631, 8.133], [4.519, 5.859, 5.307], [5.155, 7.275, 5.83], [0.322, 10.137, 7.324], [9.643, 3.692, 10.55], [7.19, 9.509, 16.119], [6.736, 7.377, 5.446], [3.049, 3.401, 13.286], [4.384, 8.617, 5.408], [4.37, 9.854, 7.954], [9.383, 4.55, 13.135], [5.265, 2.474, 14.422], [3.776, 2.153, 13.961], [8.979, 3.137, 5.983], [4.111, 9.005, 11.953], [10.008, 3.449, 9.018], [7.868, 2.181, 12.509], [0.006, 2.225, 12.471], [3.764, 2.876, 22.173], [2.004, 6.501, 19.528], [9.008, 1.465, 21.688], [3.766, 1.504, 23.648], [2.017, 3.994, 21.871], [7.326, 0.1, 19.813], [0.266, 2.88, 22.169], [0.427, 2.609, 19.997], [5.515, 1.237, 19.586], [3.808, 5.365, 19.902], [5.513, 1.466, 21.687], [3.762, 6.764, 23.618], [0.012, 3.189, 16.331], [3.721, 0.012, 19.831], [7.054, 2.626, 19.988], [2.019, 9.251, 21.859], [5.658, 6.423, 19.506], [5.253, 2.493, 17.952], [7.265, 4.324, 23.692], [0.273, 7.84, 19.958], [3.761, 4.322, 23.693], [0.268, 8.134, 22.139], [5.513, 5.472, 23.257], [9.013, 3.991, 21.876], [0.332, 0.116, 19.509], [3.771, 9.56, 23.677], [9.018, 0.21, 23.265], [8.505, 6.484, 16.355], [5.513, 3.992, 21.881], [0.267, 4.324, 23.686], [7.268, 8.131, 22.144], [3.766, 3.938, 18.491], [0.264, 6.764, 23.611], [5.51, 6.719, 21.665], [3.72, 2.605, 20.046], [9.161, 6.515, 19.539], [5.522, 9.249, 21.862], [2.017, 6.724, 21.661], [5.361, 5.012, 17.956], [0.558, 0.535, 16.189], [7.262, 1.506, 23.649], [0.269, 9.562, 23.677], [0.267, 1.505, 23.638], [9.069, 1.251, 19.558], [3.769, 8.132, 22.141], [7.262, 6.764, 23.62], [7.057, 3.69, 17.868], [2.253, 7.812, 17.996], [7.682, 4.657, 16.225], [7.435, 5.355, 19.304], [9.009, 6.72, 21.662], [7.272, 9.561, 23.683], [5.592, 7.857, 18.101], [8.701, 7.83, 17.925], [2.57, 10.481, 17.54], [2.016, 5.472, 23.25], [9.945, 7.39, 15.448], [7.262, 2.878, 22.174], [0.31, 5.302, 19.905], [7.25, 9.259, 18.276], [9.014, 5.472, 23.252], [8.974, 2.868, 18.387], [7.283, 7.865, 20.044], [5.52, 0.21, 23.266], [2.021, 1.468, 21.686], [0.304, 3.914, 18.215], [9.017, 9.249, 21.86], [2.02, 0.21, 23.263], [2.055, 2.343, 17.827], [2.016, 1.126, 19.599], [3.873, 9.009, 18.336], [3.805, 7.87, 20.038], [9.061, 9.193, 14.454], [5.503, 10.372, 18.042], [2.094, 4.96, 18.037], [6.991, 2.529, 10.745], [4.68, 8.961, 15.466], [5.607, 0.905, 15.999], [8.844, 1.034, 14.344], [3.373, 7.969, 13.698], [0.322, 9.073, 17.766], [7.248, 3.718, 14.043], [7.381, 2.153, 16.46], [2.994, 1.631, 15.381], [8.876, 0.174, 17.76], [9.285, 1.646, 16.204], [9.688, 5.539, 17.759], [0.14, 6.448, 13.49], [10.175, 10.276, 12.838], [6.275, 4.248, 11.775]]}, "structure_after_r2SCAN": {"cell_angstrom": [10.5, 10.5, 29.0], "elements": "Si O Si Si Si O O Si O O Si O O O O O Si O Si O O O O Si O Si Si O O O O Si O O O Si Si Si O O O Si Si Si Si O Si O O O O O O Si O O Si O O O O O O O O O Si O O Si O O Hf Hf O O O O Hf O Hf O O O O O O O Hf O O O O Hf Hf O O O Hf Hf O O Hf Hf O O O Hf O O O O O O O Hf Hf O Hf O O O O O O O O Hf O Hf O Hf Hf O O Hf O Hf O Hf O Hf Hf O Ca O O Sn O Ca O Ca Ca Ca O O O Sn O Ca O O", "tags": "000101000001100001110101011000110100001110110110101011000011010011101011212221211122111211212222122122212211221122212211112211121211211221221111111111111111111111", "positions_angstrom": [[4.517, 4.554, 6.298], [3.075, 4.313, 6.991], [4.161, 9.939, 6.315], [6.433, 8.182, 15.128], [8.043, 7.101, 6.38], [6.763, 8.622, 13.534], [4.951, 3.144, 5.641], [3.866, 0.668, 8.796], [1.1, 3.578, 8.658], [8.564, 9.489, 8.746], [5.426, 1.963, 6.658], [10.363, 8.76, 10.541], [3.915, 0.643, 12.912], [9.339, 2.092, 8.386], [1.422, 2.11, 6.55], [8.844, 5.83, 5.784], [1.598, 0.598, 7.131], [7.148, 6.747, 15.337], [9.401, 0.94, 12.626], [8.822, 7.232, 12.881], [9.036, 8.365, 6.442], [4.018, 5.053, 11.576], [6.899, 2.22, 7.224], [10.423, 3.573, 12.074], [2.257, 0.732, 8.609], [5.584, 5.337, 11.23], [8.85, 9.338, 10.336], [7.51, 6.721, 7.878], [4.508, 1.939, 8.012], [8.569, 0.456, 6.489], [2.066, 10.194, 11.219], [3.659, 10.263, 11.574], [5.689, 4.797, 7.404], [2.629, 5.699, 13.706], [2.621, 10.382, 6.095], [6.006, 6.187, 8.177], [9.541, 4.578, 6.499], [8.461, 1.982, 7.005], [6.226, 6.47, 12.22], [5.741, 5.916, 9.73], [1.501, 8.039, 12.62], [9.264, 9.726, 7.279], [2.83, 4.569, 12.616], [2.303, 0.879, 16.454], [1.624, 3.633, 7.105], [4.322, 0.635, 10.332], [0.884, 9.22, 11.756], [5.227, 0.574, 5.843], [8.783, 0.307, 11.079], [0.638, 4.596, 6.24], [1.361, 4.36, 11.854], [5.017, 7.252, 7.456], [7.626, 8.441, 10.938], [7.381, 7.639, 12.345], [9.304, 4.631, 8.133], [4.519, 5.859, 5.307], [5.155, 7.275, 5.83], [0.322, 10.137, 7.324], [9.656, 3.583, 10.571], [7.409, 9.214, 15.953], [6.736, 7.377, 5.446], [3.159, 3.121, 13.24], [4.384, 8.617, 5.408], [4.37, 9.854, 7.954], [9.549, 4.353, 13.146], [5.49, 2.312, 14.285], [4.001, 1.927, 13.885], [8.979, 3.137, 5.983], [4.29, 8.83, 11.79], [10.008, 3.449, 9.018], [8.036, 2.004, 12.537], [0.131, 2.004, 12.369], [4.134, 2.532, 21.998], [2.393, 6.181, 19.353], [9.377, 1.121, 21.513], [4.136, 1.16, 23.473], [2.387, 3.65, 21.696], [7.664, -0.239, 19.647], [0.635, 2.535, 21.994], [0.772, 2.295, 19.823], [5.835, 0.887, 19.423], [4.166, 5.011, 19.736], [5.882, 1.121, 21.512], [4.132, 6.419, 23.444], [0.35, 2.95, 16.123], [4.058, -0.344, 19.637], [7.43, 2.282, 19.762], [2.389, 8.906, 21.684], [5.987, 6.104, 19.35], [5.595, 2.167, 17.792], [7.634, 3.98, 23.517], [0.633, 7.484, 19.751], [4.131, 3.977, 23.519], [0.637, 7.79, 21.965], [5.882, 5.128, 23.082], [9.383, 3.647, 21.702], [0.662, -0.207, 19.341], [4.14, 9.216, 23.503], [9.387, -0.135, 23.09], [8.924, 6.164, 16.191], [5.882, 3.648, 21.707], [0.636, 3.98, 23.511], [7.637, 7.786, 21.969], [4.115, 3.615, 18.322], [0.634, 6.42, 23.436], [5.88, 6.375, 21.49], [4.062, 2.254, 19.857], [9.459, 6.214, 19.38], [5.892, 8.904, 21.688], [2.386, 6.379, 21.486], [5.72, 4.689, 17.8], [0.864, 0.282, 16.006], [7.632, 1.162, 23.474], [0.638, 9.217, 23.503], [0.636, 1.161, 23.464], [9.396, 0.909, 19.398], [4.138, 7.787, 21.966], [7.632, 6.42, 23.445], [7.374, 3.363, 17.796], [2.591, 7.489, 17.819], [7.999, 4.362, 16.107], [7.786, 5.013, 19.164], [9.378, 6.376, 21.487], [7.641, 9.216, 23.508], [5.952, 7.529, 17.933], [9.034, 7.515, 17.72], [2.88, 10.142, 17.351], [2.386, 5.128, 23.075], [10.314, 7.166, 15.297], [7.632, 2.533, 22.0], [0.661, 4.972, 19.747], [7.573, 8.934, 18.113], [9.384, 5.127, 23.077], [9.361, 2.498, 18.158], [7.662, 7.526, 19.851], [5.889, -0.135, 23.092], [2.39, 1.123, 21.511], [0.674, 3.606, 18.065], [9.387, 8.905, 21.685], [2.39, -0.134, 23.089], [2.35, 2.021, 17.69], [2.376, 0.786, 19.465], [4.215, 8.67, 18.12], [4.175, 7.51, 19.83], [9.252, 8.932, 14.381], [5.836, 10.06, 17.858], [2.45, 4.647, 17.869], [7.207, 2.247, 10.756], [4.881, 8.469, 15.435], [5.932, 0.67, 15.844], [9.045, 0.742, 14.277], [3.589, 7.708, 13.559], [0.672, 8.746, 17.552], [7.397, 3.621, 13.988], [7.695, 1.923, 16.282], [3.335, 1.362, 15.313], [9.187, -0.144, 17.56], [9.605, 1.405, 16.107], [10.042, 5.232, 17.61], [0.365, 6.244, 13.295], [10.387, 10.038, 12.76], [6.438, 3.993, 11.544]]}, "run_times": ["melt and quench of 2 cells with the learned potential PET-MAD, 64 runs (162 atoms): 1,901 to 6,134 s each on 4 vCPUs (AMD EPYC, Intel Xeon).", "r²SCAN relaxation, 128 runs (162 atoms): 123 to 1,045 s each on 16 vCPUs (AMD EPYC, Intel Xeon).", "HSE06 single point, 4 runs (162 atoms): 644 to 1,051 s each on 16 vCPUs (Intel Xeon)."]}